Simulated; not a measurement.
{"formula": "Au4InSn3", "space_group": "P2/c", "property": "plasma frequency and Fermi velocity", "method": {"name": "r²SCAN", "program": "The DFT code and BoltzTraP2 26.3.1", "known_error": "In our tests on 28 metals, its plasma frequencies missed the measured ones by 13% in the median and were mostly too high, most of all in the magnets Fe and FeSn, at 1.7 and 2.6 times the measured."}, "notes": ["The sums over the Fermi surface are at 300 K, without spin–orbit coupling. The plasma frequency is Drude's, unscreened. All electrons are taken to have one mean free path λ, which isn't calculated. Correlations that make electrons heavier are left out."], "caution": "Some of these results are doubtful; see the notes after them.", "values": {"plasma_frequency_eV": 8.06, "rms_fermi_velocity_1e5_m_per_s": 11.7, "resistivity_times_mean_free_path_1e-16_ohm_m2": 9.43, "lowest_plasma_frequency_eV": 7.99, "highest_plasma_frequency_eV": 8.13, "resistivity_times_mean_free_path_along_best_axis_1e-16_ohm_m2": 9.16, "resistivity_times_mean_free_path_along_worst_axis_1e-16_ohm_m2": 9.7}, "structure": {"cell": {"a": 6.994, "b": 8.314, "c": 6.785, "beta": 111.35}, "sites": [["Au", "4g", 0.2496, 0.125, 0.5005], ["Au", "4g", 0.2505, 0.3748, -0.0004], ["In", "2e", 0, 0.8755, 0.25], ["Sn", "2e", 0, 0.3745, 0.25], ["Sn", "2f", 0.5, 0.1245, 0.25], ["Sn", "2f", 0.5, 0.6256, 0.25]], "relaxed_in": "r²SCAN", "starting_structure": "a calculated one from the Alexandria database"}, "ground_state": {"method": "r²SCAN", "program": "dft", "energy_above_hull_meV_per_atom": 51, "magnetic_order": "none"}, "notes_on_the_results": {"notes": ["The plasma frequency is 8.13 eV at 12° from a, 8.06 at 12° from the normal to the ab plane and 7.99 along b, with a root mean square of 8.06. On their own k-mesh, these sums have 0.42 states per eV and atom at the Fermi level.", "The resistivity times λ is 9.16 × 10⁻¹⁶ Ω m² along [10−1], 9.45 at 3° from [101] and 9.70 along b, with a harmonic mean of 9.43.", "These figures aren't quite converged: between the two densest k-meshes that were used, the lowest, the middle and the highest plasma frequency differ by 0.35, 0.40 and 0.36 eV, and their root mean square by 5%.", "A check of the slopes at some points suggests that the interpolation makes the plasma frequency about 6% too low."]}, "run_times": {"this_property": ["r²SCAN single point with band energies, 27 runs (16 atoms, 144 k-points): from 24 s (bands at 63 k-points) to 2.8 min (bands at 738 k-points) on 16 vCPUs (Intel Xeon), summing to 39 min.", "BoltzTraP2, band interpolation and Boltzmann transport, 4 runs (16 atoms): from 10 s (10 bands, 63 irreducible k-points) to 20 s (10 bands, 1,164 irreducible k-points) on 4 vCPUs (Intel Xeon), summing to 58 s.", "BoltzTraP2, band interpolation and Boltzmann transport, 2 runs (16 atoms, 10 bands): 39 s (3,204 irreducible k-points) and 3.4 min (8,856 irreducible k-points) on 32 vCPUs.", "Together these used 13 vCPU-hours."]}}